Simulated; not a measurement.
{"material": "amorphous SiO₂/largely crystalline HfO₂ with an oxide layer of 75% Pa and 25% In", "family": "dipole layers between amorphous silica and largely crystalline hafnia", "design": {"dopant": "In", "codopant": "Pa", "share": 75}, "added_cations_1e14_per_cm2": {"In": 1.81, "Pa": 5.44}, "method": "Learned potentials made this structure. NEP89 quenched the two films, and PET-MAD relaxed them, and then, with every mass set to 25 u, melted the middle of the stack at 5000 K, held it at 3200 K for 4.5 ps, cooled it to 1400 K in 9 ps and then to 100 K, and relaxed it. r²SCAN at 500 eV (PAW, Γ point, dipole correction) then relaxed it for up to 12 steps, towards 0.12 eV/Å. Atoms tagged 0 stayed where the potentials put them, and those tagged 2 moved as one body. The undoped stacks' and crystalline oxides' values were calculated beforehand in the DFT code, with the same PAW files. A threshold shift is the vacuum step of a blank, which is the same stack with a layer of HfO₂, less this stack's.", "check_against_measurements": "This method missed its check: for six elements, differences between mean shifts were 0.32 V off, where 0.25 was allowed and predicting no change gives 0.44. That supports a large change's direction, and not its size. The other quantities are unchecked. No measured shift was compared for In. No measured shift was compared for Pa.", "limits": "There is no silicon channel, gate metal or fixed charge, and the layer was put at the interface by hand. The potentials have no explicit long-range electrostatics. PET-MAD's energies favour large dipoles more than r²SCAN's do, so it probably exaggerates differences between layers. The slab's free faces can set its gap. The melt's height is fixed by an assumed volume for each oxide, which the added thickness mostly repeats.", "note": "This is one small glass. Its step scatters from glass to glass by 0.6 to 1.2 V, depending on the layer, so only the mean of many is a prediction. A state's shares are as the DFT code divides it among the atoms, and another division would give other shares.", "zero_of_the_shifts": "The blank only adds HfO₂ to HfO₂, which should shift nothing, yet its vacuum step lies 0.26 ± 0.05 V from that of the stack with no layer, for an unknown cause. So the zero of these shifts is unsure by about that much, and those from the blank were mostly more negative than the measured ones. This layer's mean shift is negative from the blank and positive from the stack with no layer, so the calculation doesn't show which way it moves a threshold.", "threshold_shift_of_all_cells_V": {"mean": -0.176, "standard_error": 0.06, "cells": 127, "mean_from_the_stack_with_no_layer": 0.085}, "r2SCAN": {"vacuum_step_hafnia_less_silica_eV": -1.317, "slab_gap_eV": 2.322, "highest_filled_state_shares": {"O": 0.94, "Si": 0.0, "Hf": 0.05, "In": 0.0, "Pa": 0.02}, "lowest_empty_state_shares": {"O": 0.1, "Si": 0.0, "Hf": 0.01, "In": 0.0, "Pa": 0.88}, "threshold_shift_V": -0.302, "largest_force_left_eV_per_angstrom": 0.087, "dopants": {"In": {"effective_coordination_number": 4.27, "oxygen_bond_angstrom": 2.078, "share_of_its_oxygens_on_Si": 0.8, "share_of_its_oxygens_on_Hf": 0.4}, "Pa": {"effective_coordination_number": 5.1, "oxygen_bond_angstrom": 2.169, "share_of_its_oxygens_on_Si": 0.26, "share_of_its_oxygens_on_Hf": 0.71}}, "Si_O_Si_bridges": 41, "oxygens_on_one_Si": 14, "O_O_bonds": 0}, "structure_from_the_learned_potentials": {"cell_angstrom": [10.5, 10.5, 30.0], "elements": "O O O O O O Si Si O Si Si O Si Si O O O Si O O O O O Si O Si O O O O O O Si O O Si Si Si O Si O O O O Si O O O Si O O Si Si Si O Si O O O Si O Si O O O Si O O O Si O O O Hf O Hf O O Hf O O O O O Hf Hf O O O O O O Hf O Hf O O O O Hf O O O O O O Hf Hf Hf Hf O O Hf O O O Hf Hf O O O Hf O O O Hf Hf Hf O Hf O O O Hf Hf O O Hf O O O O O Hf In O O Pa O O O O Pa O O Pa Pa O Pa O O O O O Pa O O In O O", "tags": "01001011010111000000111110000110010111011001010100001110001000111111111121122112221212221211211211112221111212112222212221212222212112111211211111111111111111111111111111", "positions_angstrom": [[6.141, 8.973, 7.621], [0.704, 6.016, 12.035], [9.391, 1.949, 9.381], [10.166, 5.298, 6.575], [0.994, 7.763, 10.156], [6.963, 2.756, 8.734], [8.353, 3.219, 9.496], [8.981, 5.161, 14.871], [1.742, 6.793, 5.803], [4.005, 8.795, 10.859], [8.683, 5.002, 7.181], [9.008, 0.206, 11.413], [7.736, 4.21, 12.484], [5.86, 8.606, 13.158], [5.403, 3.307, 6.776], [3.148, 7.397, 7.98], [1.824, 9.548, 8.304], [3.17, 6.574, 6.575], [3.683, 3.306, 8.754], [4.172, 9.455, 9.371], [4.077, 7.194, 10.544], [7.406, 1.674, 12.59], [9.106, 7.316, 10.856], [3.79, 3.206, 10.442], [2.667, 9.183, 11.617], [0.199, 6.823, 6.326], [8.494, 9.266, 6.897], [4.538, 7.1, 5.847], [6.724, 8.22, 5.326], [4.955, 2.19, 11.082], [3.234, 2.28, 20.975], [7.877, 6.436, 6.96], [0.592, 8.653, 8.891], [2.346, 2.792, 11.137], [10.077, 9.801, 9.375], [9.046, 0.4, 9.822], [0.142, 7.396, 11.469], [4.214, 6.404, 14.669], [7.638, 0.006, 9.135], [7.684, 6.996, 11.504], [3.121, 9.001, 17.824], [3.407, 5.007, 6.827], [8.854, 4.558, 8.755], [1.832, 3.618, 13.608], [5.357, 8.448, 6.264], [7.794, 5.792, 12.526], [4.016, 9.436, 6.606], [5.228, 9.289, 11.836], [8.147, 7.855, 6.115], [7.968, 3.675, 6.496], [6.979, 1.038, 6.788], [7.304, 10.127, 7.609], [5.851, 2.247, 12.469], [5.03, 5.963, 10.153], [0.106, 8.557, 12.66], [4.506, 4.257, 7.743], [0.11, 7.644, 7.727], [5.345, 5.358, 8.656], [7.376, 8.204, 12.585], [3.329, 9.028, 8.055], [9.567, 7.525, 5.347], [6.842, 2.643, 7.124], [8.22, 3.645, 11.044], [9.202, 0.438, 14.051], [7.067, 2.421, 20.272], [9.008, 1.241, 12.649], [4.302, 4.701, 10.887], [6.277, 9.467, 14.432], [6.512, 6.578, 10.501], [1.493, 2.429, 12.53], [9.77, 5.476, 18.626], [4.954, 1.75, 13.71], [10.304, 3.561, 24.672], [3.6, 4.25, 18.359], [0.433, 6.856, 16.808], [10.302, 10.252, 23.147], [5.052, 9.133, 22.86], [6.703, 5.252, 20.976], [6.742, 9.144, 19.054], [5.052, 6.411, 22.66], [5.053, 3.882, 22.85], [6.8, 3.562, 24.67], [4.745, 2.756, 19.086], [8.552, 9.137, 22.854], [4.915, 6.432, 20.604], [6.802, 5.0, 23.14], [10.304, 6.368, 24.612], [10.3, 1.118, 24.624], [7.612, 7.096, 18.363], [1.551, 9.132, 22.855], [3.328, 5.092, 20.974], [1.597, 3.758, 19.311], [1.551, 7.659, 24.244], [7.393, 4.169, 18.216], [0.697, 4.729, 17.415], [8.553, 3.886, 22.858], [2.214, 5.898, 18.366], [1.362, 0.864, 18.976], [5.591, 0.404, 18.749], [4.937, 1.319, 20.559], [5.06, 1.16, 22.663], [8.552, 6.414, 22.657], [3.299, 8.808, 24.674], [3.356, 1.27, 16.135], [0.449, 7.631, 19.801], [8.761, 9.438, 19.219], [6.41, 5.809, 17.238], [1.552, 2.412, 24.249], [1.958, 8.191, 16.385], [5.051, 7.661, 24.247], [8.899, 8.959, 16.424], [10.465, 0.12, 21.031], [10.304, 4.998, 23.141], [3.303, 6.365, 24.616], [1.556, 6.409, 22.658], [10.3, 8.809, 24.671], [3.302, 10.246, 23.146], [6.418, 2.361, 18.002], [6.801, 6.368, 24.615], [6.802, 8.81, 24.673], [8.553, 1.166, 22.663], [1.352, 2.066, 20.6], [1.554, 3.879, 22.854], [5.7, 8.132, 20.267], [3.303, 3.559, 24.671], [3.303, 4.998, 23.141], [8.551, 7.664, 24.242], [5.054, 2.414, 24.245], [3.305, 1.117, 24.615], [8.597, 0.815, 20.459], [1.548, 1.159, 22.666], [6.821, 10.434, 20.982], [8.693, 3.952, 13.781], [6.802, 10.252, 23.148], [1.54, 5.891, 20.331], [2.508, 3.957, 16.634], [3.347, 9.167, 15.077], [8.552, 2.414, 24.249], [3.476, 10.264, 20.895], [10.309, 5.071, 21.089], [6.806, 1.119, 24.623], [4.975, 5.687, 18.741], [0.758, 9.31, 15.152], [9.598, 7.638, 18.21], [1.123, 5.517, 13.917], [2.131, 1.195, 13.337], [0.064, 2.561, 17.179], [9.17, 8.806, 14.419], [6.199, 3.82, 12.712], [9.553, 6.613, 14.302], [9.765, 2.575, 20.351], [7.728, 5.49, 15.783], [4.925, 10.172, 16.231], [10.352, 2.186, 12.365], [5.16, 3.843, 16.847], [3.766, 2.961, 15.083], [8.428, 4.281, 20.138], [4.936, 7.297, 13.507], [2.02, 9.229, 19.724], [2.565, 6.713, 14.88], [6.199, 1.357, 16.302], [0.584, 9.226, 17.773], [8.383, 1.291, 18.302], [4.19, 4.845, 14.234], [10.211, 0.679, 17.411], [4.946, 6.596, 16.073], [3.005, 7.52, 20.447], [2.023, 9.68, 13.434], [6.065, 8.808, 17.199], [10.391, 4.622, 15.511]]}, "structure_after_r2SCAN": {"cell_angstrom": [10.5, 10.5, 30.0], "elements": "O O O O O O Si Si O Si Si O Si Si O O O Si O O O O O Si O Si O O O O O O Si O O Si Si Si O Si O O O O Si O O O Si O O Si Si Si O Si O O O Si O Si O O O Si O O O Si O O O Hf O Hf O O Hf O O O O O Hf Hf O O O O O O Hf O Hf O O O O Hf O O O O O O Hf Hf Hf Hf O O Hf O O O Hf Hf O O O Hf O O O Hf Hf Hf O Hf O O O Hf Hf O O Hf O O O O O Hf In O O Pa O O O O Pa O O Pa Pa O Pa O O O O O Pa O O In O O", "tags": "01001011010111000000111110000110010111011001010100001110001000111111111121122112221212221211211211112221111212112222212221212222212112111211211111111111111111111111111111", "positions_angstrom": [[6.141, 8.973, 7.621], [0.7, 5.954, 11.993], [9.391, 1.949, 9.381], [10.166, 5.298, 6.575], [0.976, 7.743, 10.145], [6.963, 2.756, 8.734], [8.352, 3.216, 9.487], [9.018, 5.123, 14.792], [1.742, 6.793, 5.803], [4.005, 8.776, 10.846], [8.683, 5.002, 7.181], [9.02, 0.18, 11.407], [7.707, 4.176, 12.472], [5.836, 8.577, 13.141], [5.403, 3.307, 6.776], [3.148, 7.397, 7.98], [1.824, 9.548, 8.304], [3.17, 6.574, 6.575], [3.683, 3.306, 8.754], [4.172, 9.455, 9.371], [4.073, 7.176, 10.536], [7.414, 1.635, 12.562], [9.089, 7.252, 10.877], [3.806, 3.18, 10.427], [2.661, 9.149, 11.596], [0.199, 6.823, 6.326], [8.494, 9.266, 6.897], [4.538, 7.1, 5.847], [6.724, 8.22, 5.326], [4.993, 2.167, 11.018], [3.259, 2.165, 20.86], [7.877, 6.436, 6.96], [0.592, 8.653, 8.891], [2.37, 2.737, 11.121], [10.077, 9.801, 9.375], [9.048, 0.4, 9.817], [0.134, 7.34, 11.448], [4.225, 6.337, 14.598], [7.638, 0.006, 9.135], [7.662, 6.958, 11.52], [3.107, 8.904, 17.767], [3.407, 5.007, 6.827], [8.854, 4.558, 8.755], [1.889, 3.534, 13.59], [5.357, 8.448, 6.264], [7.713, 5.761, 12.558], [4.016, 9.436, 6.606], [5.225, 9.277, 11.822], [8.147, 7.855, 6.115], [7.968, 3.675, 6.496], [6.979, 1.038, 6.788], [7.304, 10.127, 7.609], [5.855, 2.19, 12.425], [5.025, 5.942, 10.157], [0.113, 8.492, 12.657], [4.506, 4.257, 7.743], [0.11, 7.644, 7.727], [5.345, 5.358, 8.656], [7.37, 8.18, 12.595], [3.329, 9.028, 8.055], [9.567, 7.525, 5.347], [6.842, 2.643, 7.124], [8.19, 3.641, 11.029], [9.212, 0.397, 14.039], [7.122, 2.263, 20.114], [9.02, 1.216, 12.641], [4.307, 4.675, 10.892], [6.201, 9.424, 14.437], [6.504, 6.562, 10.502], [1.51, 2.366, 12.506], [9.796, 5.356, 18.54], [4.922, 1.675, 13.625], [10.316, 3.401, 24.549], [3.621, 4.136, 18.309], [0.458, 6.772, 16.745], [10.315, 10.092, 23.023], [5.065, 8.974, 22.736], [6.718, 5.085, 20.86], [6.746, 8.992, 18.974], [5.064, 6.252, 22.537], [5.066, 3.722, 22.727], [6.813, 3.402, 24.546], [4.791, 2.634, 18.984], [8.565, 8.977, 22.73], [4.92, 6.309, 20.504], [6.815, 4.84, 23.017], [10.317, 6.208, 24.488], [10.313, 0.958, 24.5], [7.622, 6.98, 18.307], [1.564, 8.972, 22.732], [3.35, 4.95, 20.838], [1.606, 3.66, 19.233], [1.564, 7.5, 24.12], [7.432, 4.044, 18.118], [0.734, 4.649, 17.312], [8.566, 3.727, 22.734], [2.241, 5.785, 18.285], [1.364, 0.802, 18.838], [5.601, 0.276, 18.601], [4.949, 1.192, 20.439], [5.073, 1.001, 22.539], [8.565, 6.254, 22.534], [3.312, 8.648, 24.551], [3.397, 1.206, 16.107], [0.45, 7.506, 19.743], [8.747, 9.307, 19.159], [6.419, 5.706, 17.154], [1.565, 2.253, 24.125], [1.936, 8.144, 16.324], [5.064, 7.501, 24.123], [8.906, 8.787, 16.339], [10.517, -0.051, 20.888], [10.317, 4.838, 23.017], [3.316, 6.205, 24.492], [1.569, 6.249, 22.534], [10.313, 8.649, 24.547], [3.315, 10.086, 23.022], [6.465, 2.248, 17.891], [6.814, 6.208, 24.491], [6.815, 8.65, 24.549], [8.566, 1.006, 22.539], [1.37, 1.967, 20.501], [1.567, 3.72, 22.73], [5.685, 8.017, 20.194], [3.316, 3.399, 24.548], [3.316, 4.838, 23.018], [8.564, 7.504, 24.119], [5.066, 2.254, 24.121], [3.318, 0.957, 24.492], [8.624, 0.656, 20.338], [1.561, 1.0, 22.542], [6.824, 10.307, 20.853], [8.712, 3.904, 13.725], [6.815, 10.092, 23.024], [1.544, 5.758, 20.233], [2.545, 3.868, 16.57], [3.336, 9.116, 15.054], [8.565, 2.254, 24.126], [3.457, 10.144, 20.768], [10.328, 4.908, 20.978], [6.819, 0.959, 24.5], [4.993, 5.578, 18.647], [0.728, 9.325, 15.14], [9.599, 7.533, 18.139], [1.208, 5.439, 13.844], [2.114, 1.123, 13.314], [0.078, 2.535, 17.061], [9.163, 8.747, 14.355], [6.184, 3.756, 12.725], [9.544, 6.592, 14.232], [9.77, 2.431, 20.267], [7.782, 5.399, 15.742], [4.916, 10.077, 16.252], [10.362, 2.16, 12.35], [5.18, 3.77, 16.768], [3.82, 2.889, 15.04], [8.461, 4.16, 20.028], [4.928, 7.249, 13.442], [1.977, 9.097, 19.685], [2.582, 6.681, 14.827], [6.145, 1.295, 16.18], [0.567, 9.14, 17.748], [8.442, 1.153, 18.136], [4.171, 4.783, 14.168], [10.31, 0.633, 17.265], [4.996, 6.509, 15.981], [2.994, 7.402, 20.357], [2.04, 9.62, 13.422], [6.036, 8.657, 17.139], [10.446, 4.592, 15.397]]}, "run_times": ["melt and quench of 2 cells with the learned potential PET-MAD, 64 runs (170 atoms): 4,447 to 6,312 s each on 4 vCPUs (AMD EPYC).", "r²SCAN relaxation, 128 runs (170 atoms): 335 to 3,341 s each on 16 vCPUs (AMD EPYC, Intel Xeon).", "HSE06 single point, 4 runs (170 atoms): 583 to 734 s each on 16 vCPUs (AMD EPYC)."]}